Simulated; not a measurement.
{"material": "amorphous Sn₀.₉Ta₀.₁O₂.₀₅ on GaN", "family": "amorphous insulators on GaN and silicon carbide", "design": {"channel": "GaN", "host": "Sn", "guest": "Ta", "share": 0.1, "nitrogen": 0}, "what": "one periodic stack of amorphous Sn₀.₉Ta₀.₁O₂.₀₅ and GaN(0001), with two interfaces", "formula": "Ga120Sn34Ta4H18N120O87", "method": "Quenched from the melt with the learned potential PET-MAD, and partly relaxed in r²SCAN with the channel's inner planes held. The barriers use this stack's line-up, HSE06 edges for the channel, and dielectric-dependent PBE0 edges for the vibrating glass. The channel is two mirrored halves, whose backs are capped with hydrogen and face each other across a gap.", "check_against_measurements": {"summary": "Barriers for holes were compared with 18 photoemission values from three groups, mostly of simple oxides on GaN. A change of insulator within one group's values was 0.63 eV off, against 1.03 eV for predicting no change, but among the metal oxides alone it was hardly better than predicting no change. Barriers for electrons failed the same check (1.6 eV off, no better than no change), and oxynitrides, the interface's own dipole and the other properties are unchecked.", "properties": {"barrier for holes": {"bar": "missed, with an error in a change of 0.63 eV, where 0.5 was allowed and predicting no change gives 1.03", "least_change_taken_as_resolved": "0.65 eV"}}, "failed": {"barrier for electrons": "an error in a change of 1.63 eV, against a bar of 0.50 and 1.60 for predicting no change"}}, "known_limit": "Against 12 measured cases on GaN and SiC, ten of this method's conduction edges were within about 0.8 eV, as often high as low. MgO's was about 3 eV too low, and that of an oxide of Al and Ti 1.5 eV too high. So a change in the barrier for electrons between insulators was no better than predicting none.", "caveats": ["By our own rule, a cell is partly crystallised if its cations' strongest Bragg peak is over half a perfect crystal's. Glassy ones have 0.15 to 0.4 of it, and some lie between.", "The hybrid's gaps of these glasses can miss those of real films by about 2 eV either way. Silica's is 9.9 eV against a measured 8.9 (Afanas'ev and Stesmans, 2000), and MgO's barriers on GaN are 2.3 eV for holes and 0.1 for electrons, against a measured 1.2 and 2.8 (Supardan and colleagues, 2019)."], "quench_ps": 13.8, "partly_crystallised": false, "strongest_bragg_peak_of_the_cations": 0.337, "barriers_ev": {"electrons": -1.317, "holes": 1.573}, "r2scan_gap_at_one_k_point_ev": 1.372, "largest_force_left_ev_angstrom": 0.12, "structure_from_learned_potential": {"lattice_angstrom": [[9.567, 5.524, 0.0], [-9.567, 5.524, 0.0], [0.0, 0.0, 47.031]], "sites_fractional": [["Ga", 0.9967, 0.4963, 0.597], ["Ga", 0.1613, 0.8329, 0.5967], ["Ga", 0.9963, 0.9955, 0.5989], ["Ga", 0.1668, 0.3305, 0.5955], ["Ga", 0.3338, 0.6601, 0.5956], ["Ga", 0.3327, 0.1629, 0.5977], ["Ga", 0.4968, 0.4954, 0.5975], ["Ga", 0.6647, 0.8333, 0.5966], ["Ga", 0.4966, 0.9974, 0.5965], ["Ga", 0.6627, 0.3298, 0.5975], ["Ga", 0.8295, 0.6673, 0.5947], ["Ga", 0.8324, 0.1656, 0.5983], ["N", 0.1656, 0.6644, 0.5844], ["N", 0.3312, 0.9971, 0.5826], ["N", 0.1646, 0.161, 0.5841], ["N", 0.3321, 0.494, 0.5815], ["N", 0.4985, 0.8323, 0.5827], ["N", 0.498, 0.3296, 0.5829], ["N", 0.6605, 0.6646, 0.583], ["N", 0.8314, 0.9996, 0.5833], ["N", 0.6644, 0.1648, 0.5838], ["N", 0.8306, 0.4979, 0.5834], ["N", 0.9953, 0.8318, 0.5819], ["N", 0.9993, 0.3322, 0.5829], ["Ga", 0.1665, 0.6665, 0.5421], ["Ga", 0.3333, 0.9999, 0.5417], ["Ga", 0.1665, 0.1652, 0.5422], ["Ga", 0.3335, 0.4989, 0.541], ["Ga", 0.5003, 0.8336, 0.5415], ["Ga", 0.4997, 0.3327, 0.5419], ["Ga", 0.665, 0.6663, 0.5416], ["Ga", 0.8337, 0.0003, 0.5421], ["Ga", 0.6667, 0.1664, 0.5421], ["Ga", 0.8328, 0.4993, 0.5417], ["Ga", 0.9996, 0.834, 0.5413], ["Ga", 0.9997, 0.333, 0.5417], ["N", 0.0, 0.5, 0.5277], ["N", 0.1667, 0.8333, 0.5277], ["N", 0.0, 0.0, 0.5277], ["N", 0.1667, 0.3333, 0.5277], ["N", 0.3333, 0.6667, 0.5277], ["N", 0.3333, 0.1667, 0.5277], ["N", 0.5, 0.5, 0.5277], ["N", 0.6667, 0.8333, 0.5277], ["N", 0.5, 0.0, 0.5277], ["N", 0.6667, 0.3333, 0.5277], ["N", 0.8333, 0.6667, 0.5277], ["N", 0.8333, 0.1667, 0.5277], ["Ga", 0.0, 0.5, 0.4861], ["Ga", 0.1667, 0.8333, 0.4861], ["Ga", 0.0, 0.0, 0.4861], ["Ga", 0.1667, 0.3333, 0.4861], ["Ga", 0.3333, 0.6667, 0.4861], ["Ga", 0.3333, 0.1667, 0.4861], ["Ga", 0.5, 0.5, 0.4861], ["Ga", 0.6667, 0.8333, 0.4861], ["Ga", 0.5, 0.0, 0.4861], ["Ga", 0.6667, 0.3333, 0.4861], ["Ga", 0.8333, 0.6667, 0.4861], ["Ga", 0.8333, 0.1667, 0.4861], ["N", 0.1667, 0.6667, 0.4725], ["N", 0.3333, 1.0, 0.4725], ["N", 0.1667, 0.1667, 0.4725], ["N", 0.3333, 0.5, 0.4725], ["N", 0.5, 0.8333, 0.4725], ["N", 0.5, 0.3333, 0.4725], ["N", 0.6667, 0.6667, 0.4725], ["N", 0.8333, 1.0, 0.4725], ["N", 0.6667, 0.1667, 0.4725], ["N", 0.8333, 0.5, 0.4725], ["N", 0.0, 0.8333, 0.4725], ["N", 1.0, 0.3333, 0.4725], ["Ga", 0.1667, 0.6667, 0.4309], ["Ga", 0.3333, 1.0, 0.4309], ["Ga", 0.1667, 0.1667, 0.4309], ["Ga", 0.3333, 0.5, 0.4309], ["Ga", 0.5, 0.8333, 0.4309], ["Ga", 0.5, 0.3333, 0.4309], ["Ga", 0.6667, 0.6667, 0.4309], ["Ga", 0.8333, 1.0, 0.4309], ["Ga", 0.6667, 0.1667, 0.4309], ["Ga", 0.8333, 0.5, 0.4309], ["Ga", 0.0, 0.8333, 0.4309], ["Ga", 1.0, 0.3333, 0.4309], ["N", 0.0, 0.5, 0.4173], ["N", 0.1667, 0.8333, 0.4173], ["N", 0.0, 0.0, 0.4173], ["N", 0.1667, 0.3333, 0.4173], ["N", 0.3333, 0.6667, 0.4173], ["N", 0.3333, 0.1667, 0.4173], ["N", 0.5, 0.5, 0.4173], ["N", 0.6667, 0.8333, 0.4173], ["N", 0.5, 0.0, 0.4173], ["N", 0.6667, 0.3333, 0.4173], ["N", 0.8333, 0.6667, 0.4173], ["N", 0.8333, 0.1667, 0.4173], ["Ga", 0.0, 0.5, 0.3757], ["Ga", 0.1667, 0.8333, 0.3757], ["Ga", 0.0, 0.0, 0.3757], ["Ga", 0.1667, 0.3333, 0.3757], ["Ga", 0.3333, 0.6667, 0.3757], ["Ga", 0.3333, 0.1667, 0.3757], ["Ga", 0.5, 0.5, 0.3757], ["Ga", 0.6667, 0.8333, 0.3757], ["Ga", 0.5, 0.0, 0.3757], ["Ga", 0.6667, 0.3333, 0.3757], ["Ga", 0.8333, 0.6667, 0.3757], ["Ga", 0.8333, 0.1667, 0.3757], ["N", 0.1667, 0.6667, 0.3621], ["N", 0.3333, 1.0, 0.3621], ["N", 0.1667, 0.1667, 0.3621], ["N", 0.3333, 0.5, 0.3621], ["N", 0.5, 0.8333, 0.3621], ["N", 0.5, 0.3333, 0.3621], ["N", 0.6667, 0.6667, 0.3621], ["N", 0.8333, 1.0, 0.3621], ["N", 0.6667, 0.1667, 0.3621], ["N", 0.8333, 0.5, 0.3621], ["N", 0.0, 0.8333, 0.3621], ["N", 1.0, 0.3333, 0.3621], ["H", 0.3333, 1.0, 0.3404], ["H", 0.1667, 0.1667, 0.3404], ["H", 0.3333, 0.5, 0.3404], ["H", 0.5, 0.8333, 0.3404], ["H", 0.6667, 0.6667, 0.3404], ["H", 0.6667, 0.1667, 0.3404], ["H", 0.8333, 0.5, 0.3404], ["H", 0.0, 0.8333, 0.3404], ["H", 1.0, 0.3333, 0.3404], ["Ga", 0.0003, 0.5046, 0.9984], ["Ga", 0.1678, 0.838, 0.9997], ["Ga", 0.0036, 0.0035, 0.9993], ["Ga", 0.1679, 0.3397, 0.9996], ["Ga", 0.3373, 0.6714, 0.0008], ["Ga", 0.3355, 0.1687, 0.9988], ["Ga", 0.5015, 0.4994, 0.0027], ["Ga", 0.6712, 0.8395, 0.0006], ["Ga", 0.5007, 0.004, 0.9995], ["Ga", 0.6683, 0.3358, 0.9999], ["Ga", 0.8325, 0.6711, 0.0024], ["Ga", 0.8388, 0.1744, 0.9999], ["N", 0.1687, 0.6699, 0.0128], ["N", 0.3339, 0.0028, 0.0139], ["N", 0.168, 0.1717, 0.0126], ["N", 0.3346, 0.503, 0.0141], ["N", 0.5035, 0.8377, 0.014], ["N", 0.5009, 0.3328, 0.0147], ["N", 0.664, 0.6706, 0.015], ["N", 0.8384, 0.006, 0.0132], ["N", 0.6706, 0.1692, 0.0134], ["N", 0.8348, 0.5049, 0.0136], ["N", 0.0006, 0.8379, 0.0143], ["N", 0.0027, 0.3398, 0.0138], ["Ga", 0.1664, 0.6668, 0.0545], ["Ga", 0.3335, 0.0005, 0.0548], ["Ga", 0.1672, 0.1675, 0.0543], ["Ga", 0.333, 0.5002, 0.0553], ["Ga", 0.5004, 0.834, 0.0551], ["Ga", 0.4999, 0.3323, 0.0554], ["Ga", 0.666, 0.6673, 0.0559], ["Ga", 0.8344, 0.001, 0.0548], ["Ga", 0.6671, 0.1666, 0.0547], ["Ga", 0.8335, 0.5, 0.0549], ["Ga", 0.0006, 0.8345, 0.0553], ["Ga", 0.0005, 0.3344, 0.0549], ["N", 0.0, 0.5, 0.0688], ["N", 0.1667, 0.8333, 0.0688], ["N", 0.0, 0.0, 0.0688], ["N", 0.1667, 0.3333, 0.0688], ["N", 0.3333, 0.6667, 0.0688], ["N", 0.3333, 0.1667, 0.0688], ["N", 0.5, 0.5, 0.0688], ["N", 0.6667, 0.8333, 0.0688], ["N", 0.5, 0.0, 0.0688], ["N", 0.6667, 0.3333, 0.0688], ["N", 0.8333, 0.6667, 0.0688], ["N", 0.8333, 0.1667, 0.0688], ["Ga", 0.0, 0.5, 0.1104], ["Ga", 0.1667, 0.8333, 0.1104], ["Ga", 0.0, 0.0, 0.1104], ["Ga", 0.1667, 0.3333, 0.1104], ["Ga", 0.3333, 0.6667, 0.1104], ["Ga", 0.3333, 0.1667, 0.1104], ["Ga", 0.5, 0.5, 0.1104], ["Ga", 0.6667, 0.8333, 0.1104], ["Ga", 0.5, 0.0, 0.1104], ["Ga", 0.6667, 0.3333, 0.1104], ["Ga", 0.8333, 0.6667, 0.1104], ["Ga", 0.8333, 0.1667, 0.1104], ["N", 0.1667, 0.6667, 0.1241], ["N", 0.3333, 1.0, 0.1241], ["N", 0.1667, 0.1667, 0.1241], ["N", 0.3333, 0.5, 0.1241], ["N", 0.5, 0.8333, 0.1241], ["N", 0.5, 0.3333, 0.1241], ["N", 0.6667, 0.6667, 0.1241], ["N", 0.8333, 1.0, 0.1241], ["N", 0.6667, 0.1667, 0.1241], ["N", 0.8333, 0.5, 0.1241], ["N", 0.0, 0.8333, 0.1241], ["N", 1.0, 0.3333, 0.1241], ["Ga", 0.1667, 0.6667, 0.1657], ["Ga", 0.3333, 1.0, 0.1657], ["Ga", 0.1667, 0.1667, 0.1657], ["Ga", 0.3333, 0.5, 0.1657], ["Ga", 0.5, 0.8333, 0.1657], ["Ga", 0.5, 0.3333, 0.1657], ["Ga", 0.6667, 0.6667, 0.1657], ["Ga", 0.8333, 1.0, 0.1657], ["Ga", 0.6667, 0.1667, 0.1657], ["Ga", 0.8333, 0.5, 0.1657], ["Ga", 0.0, 0.8333, 0.1657], ["Ga", 1.0, 0.3333, 0.1657], ["N", 0.0, 0.5, 0.1793], ["N", 0.1667, 0.8333, 0.1793], ["N", 0.0, 0.0, 0.1793], ["N", 0.1667, 0.3333, 0.1793], ["N", 0.3333, 0.6667, 0.1793], ["N", 0.3333, 0.1667, 0.1793], ["N", 0.5, 0.5, 0.1793], ["N", 0.6667, 0.8333, 0.1793], ["N", 0.5, 0.0, 0.1793], ["N", 0.6667, 0.3333, 0.1793], ["N", 0.8333, 0.6667, 0.1793], ["N", 0.8333, 0.1667, 0.1793], ["Ga", 0.0, 0.5, 0.2209], ["Ga", 0.1667, 0.8333, 0.2209], ["Ga", 0.0, 0.0, 0.2209], ["Ga", 0.1667, 0.3333, 0.2209], ["Ga", 0.3333, 0.6667, 0.2209], ["Ga", 0.3333, 0.1667, 0.2209], ["Ga", 0.5, 0.5, 0.2209], ["Ga", 0.6667, 0.8333, 0.2209], ["Ga", 0.5, 0.0, 0.2209], ["Ga", 0.6667, 0.3333, 0.2209], ["Ga", 0.8333, 0.6667, 0.2209], ["Ga", 0.8333, 0.1667, 0.2209], ["N", 0.1667, 0.6667, 0.2345], ["N", 0.3333, 1.0, 0.2345], ["N", 0.1667, 0.1667, 0.2345], ["N", 0.3333, 0.5, 0.2345], ["N", 0.5, 0.8333, 0.2345], ["N", 0.5, 0.3333, 0.2345], ["N", 0.6667, 0.6667, 0.2345], ["N", 0.8333, 1.0, 0.2345], ["N", 0.6667, 0.1667, 0.2345], ["N", 0.8333, 0.5, 0.2345], ["N", 0.0, 0.8333, 0.2345], ["N", 1.0, 0.3333, 0.2345], ["H", 0.3333, 1.0, 0.2562], ["H", 0.1667, 0.1667, 0.2562], ["H", 0.3333, 0.5, 0.2562], ["H", 0.5, 0.8333, 0.2562], ["H", 0.6667, 0.6667, 0.2562], ["H", 0.6667, 0.1667, 0.2562], ["H", 0.8333, 0.5, 0.2562], ["H", 0.0, 0.8333, 0.2562], ["H", 1.0, 0.3333, 0.2562], ["O", 0.3299, 0.2263, 0.8676], ["O", 0.6919, 0.8762, 0.9605], ["O", 0.4638, 0.6571, 0.7497], ["O", 0.9749, 0.4841, 0.637], ["Ta", 0.7327, 0.7016, 0.9304], ["O", 0.4131, 0.7975, 0.9046], ["Sn", 0.4919, 0.8232, 0.6574], ["Sn", 0.4922, 0.3105, 0.6641], ["O", 0.1703, 0.0843, 0.9054], ["O", 0.4665, 0.0235, 0.8697], ["O", 0.6838, 0.0242, 0.9145], ["O", 0.6642, 0.3487, 0.6372], ["O", 0.6941, 0.5554, 0.7916], ["O", 0.2356, 0.0142, 0.7469], ["Sn", 0.7452, 0.5714, 0.8354], ["O", 0.7021, 0.9544, 0.7485], ["Sn", 0.1471, 0.8114, 0.8191], ["Sn", 0.5311, 0.0495, 0.8282], ["O", 0.4268, 0.1152, 0.6869], ["O", 0.8328, 0.8551, 0.7818], ["O", 0.0039, 0.0071, 0.9588], ["O", 0.7702, 0.4541, 0.7471], ["O", 0.8996, 0.3577, 0.7786], ["Sn", 0.2142, 0.5301, 0.8343], ["Ta", 0.2081, 0.2816, 0.892], ["O", 0.4663, 0.1934, 0.8196], ["O", 0.4919, 0.9918, 0.9613], ["Sn", 0.6571, 0.1645, 0.8925], ["Sn", 0.9007, 0.5598, 0.7814], ["O", 0.3546, 0.9292, 0.8062], ["O", 0.0137, 0.4026, 0.839], ["O", 0.4793, 0.9767, 0.636], ["O", 0.1324, 0.9613, 0.7966], ["Sn", 0.8122, 0.6036, 0.7162], ["O", 0.3572, 0.1522, 0.6366], ["O", 0.549, 0.6761, 0.9228], ["Sn", 0.8318, 0.8473, 0.6594], ["O", 0.1211, 0.6598, 0.7895], ["O", 0.2061, 0.8639, 0.6995], ["Sn", 0.7139, 0.2502, 0.7548], ["Ta", 0.311, 0.051, 0.8816], ["O", 0.6616, 0.3283, 0.9618], ["O", 0.7816, 0.4186, 0.8143], ["O", 0.5287, 0.5065, 0.8387], ["O", 0.3349, 0.1705, 0.9603], ["O", 0.4858, 0.6717, 0.6836], ["O", 0.6881, 0.6796, 0.7299], ["O", 0.3714, 0.3599, 0.9155], ["Sn", 0.86, 0.523, 0.906], ["O", 0.9243, 0.7223, 0.9162], ["O", 0.0174, 0.2106, 0.9103], ["O", 0.3674, 0.3561, 0.6859], ["O", 0.1369, 0.8613, 0.6336], ["Ta", 0.8558, 0.2874, 0.8188], ["O", 0.6665, 0.1227, 0.7932], ["Sn", 0.2295, 0.7135, 0.8903], ["O", 0.1633, 0.5904, 0.7326], ["Sn", 0.0822, 0.9094, 0.9331], ["Sn", 0.3773, 0.3202, 0.8287], ["O", 0.143, 0.8276, 0.9619], ["O", 0.482, 0.4594, 0.636], ["O", 0.6757, 0.5088, 0.9198], ["Sn", 0.8689, 0.0871, 0.7181], ["O", 0.4946, 0.4791, 0.9634], ["O", 0.7555, 0.913, 0.6934], ["O", 0.9475, 0.5524, 0.6923], ["Sn", 0.5771, 0.7956, 0.7187], ["O", 0.7438, 0.7405, 0.8528], ["O", 0.9752, 0.9974, 0.6371], ["O", 0.5784, 0.761, 0.7993], ["O", 0.7155, 0.2006, 0.8507], ["O", 0.2181, 0.8837, 0.9055], ["O", 0.3727, 0.68, 0.9614], ["O", 0.7999, 0.7035, 0.9657], ["O", 0.3916, 0.6472, 0.6315], ["O", 0.1806, 0.3849, 0.9606], ["O", 0.0585, 0.5579, 0.9064], ["O", 0.2245, 0.3578, 0.8531], ["O", 0.3804, 0.6505, 0.8583], ["Sn", 0.7398, 0.9701, 0.7923], ["O", 0.6269, 0.9356, 0.8353], ["Sn", 0.5681, 0.7287, 0.842], ["O", 0.3965, 0.8653, 0.7521], ["O", 0.789, 0.4885, 0.8679], ["Sn", 0.2895, 0.6692, 0.7648], ["Sn", 0.0203, 0.3784, 0.9343], ["O", 0.6688, 0.8432, 0.6369], ["Sn", 0.6408, 0.6713, 0.7706], ["O", 0.5064, 0.9134, 0.6988], ["Sn", 0.2983, 0.9613, 0.6583], ["Sn", 0.8312, 0.5225, 0.6558], ["Sn", 0.0055, 0.3165, 0.6576], ["Sn", 0.3431, 0.4874, 0.6612], ["O", 0.8259, 0.3255, 0.9115], ["O", 0.2851, 0.7638, 0.6617], ["O", 0.8376, 0.1877, 0.6364], ["O", 0.786, 0.2095, 0.7213], ["Sn", 0.8614, 0.0427, 0.9353], ["O", 0.1734, 0.3462, 0.6346], ["O", 0.2186, 0.4584, 0.9072], ["O", 0.6787, 0.4592, 0.6861], ["O", 0.8404, 0.8832, 0.9133], ["O", 0.8864, 0.1964, 0.9606], ["O", 0.5036, 0.1576, 0.7518], ["O", 0.8893, 0.7502, 0.6861], ["Sn", 0.3655, 0.5177, 0.9394], ["Sn", 0.5199, 0.86, 0.9393], ["O", 0.8158, 0.6701, 0.6339], ["O", 0.0055, 0.0724, 0.7424], ["Sn", 0.3825, 0.988, 0.7227], ["O", 0.999, 0.1963, 0.6882], ["O", 0.2952, 0.5502, 0.797], ["Sn", 0.1587, 0.6552, 0.6941], ["O", 0.2026, 0.9513, 0.8519], ["O", 0.95, 0.7181, 0.75], ["O", 0.3029, 0.2598, 0.7908], ["O", 0.4978, 0.1896, 0.9071], ["O", 0.9384, 0.6923, 0.8168], ["Sn", 0.3414, 0.1014, 0.7829], ["O", 0.8934, 0.1389, 0.8109], ["Sn", 0.5051, 0.3143, 0.9404], ["O", 0.168, 0.4873, 0.6777], ["O", 0.1707, 0.6863, 0.8496], ["O", 0.9804, 0.4937, 0.96], ["Sn", 0.0224, 0.9233, 0.7599]]}, "structure_after_r2scan": {"lattice_angstrom": [[9.567, 5.524, 0.0], [-9.567, 5.524, 0.0], [0.0, 0.0, 47.031]], "sites_fractional": [["Ga", 0.9974, 0.495, 0.5966], ["Ga", 0.1614, 0.8317, 0.5964], ["Ga", 0.9962, 0.9946, 0.5985], ["Ga", 0.1669, 0.3291, 0.5951], ["Ga", 0.3342, 0.6587, 0.5953], ["Ga", 0.3327, 0.1614, 0.5973], ["Ga", 0.4967, 0.4937, 0.5972], ["Ga", 0.6651, 0.8318, 0.5964], ["Ga", 0.4967, 0.9958, 0.5962], ["Ga", 0.6619, 0.3279, 0.5969], ["Ga", 0.8299, 0.6659, 0.5948], ["Ga", 0.8325, 0.1645, 0.5978], ["N", 0.166, 0.6633, 0.5844], ["N", 0.3315, 0.996, 0.5826], ["N", 0.1648, 0.1598, 0.584], ["N", 0.3325, 0.4929, 0.5815], ["N", 0.499, 0.8309, 0.5827], ["N", 0.4978, 0.3282, 0.5828], ["N", 0.6611, 0.6631, 0.5832], ["N", 0.8314, 0.9982, 0.5832], ["N", 0.6644, 0.1632, 0.5837], ["N", 0.8307, 0.4967, 0.5835], ["N", 0.9953, 0.8305, 0.5821], ["N", 0.9996, 0.3311, 0.5828], ["Ga", 0.1666, 0.6665, 0.542], ["Ga", 0.3334, 0.9999, 0.5415], ["Ga", 0.1664, 0.165, 0.542], ["Ga", 0.3336, 0.4989, 0.5408], ["Ga", 0.5004, 0.8336, 0.5414], ["Ga", 0.4996, 0.3326, 0.5416], ["Ga", 0.6653, 0.6662, 0.5415], ["Ga", 0.8335, 0.0001, 0.5419], ["Ga", 0.6666, 0.1663, 0.5419], ["Ga", 0.8329, 0.4994, 0.5416], ["Ga", 0.9996, 0.8339, 0.5412], ["Ga", 0.9998, 0.3329, 0.5415], ["N", 0.0, 0.5, 0.5277], ["N", 0.1667, 0.8333, 0.5277], ["N", 0.0, 0.0, 0.5277], ["N", 0.1667, 0.3333, 0.5277], ["N", 0.3333, 0.6667, 0.5277], ["N", 0.3333, 0.1667, 0.5277], ["N", 0.5, 0.5, 0.5277], ["N", 0.6667, 0.8333, 0.5277], ["N", 0.5, 0.0, 0.5277], ["N", 0.6667, 0.3333, 0.5277], ["N", 0.8333, 0.6667, 0.5277], ["N", 0.8333, 0.1667, 0.5277], ["Ga", 0.0, 0.5, 0.4861], ["Ga", 0.1667, 0.8333, 0.4861], ["Ga", 0.0, 0.0, 0.4861], ["Ga", 0.1667, 0.3333, 0.4861], ["Ga", 0.3333, 0.6667, 0.4861], ["Ga", 0.3333, 0.1667, 0.4861], ["Ga", 0.5, 0.5, 0.4861], ["Ga", 0.6667, 0.8333, 0.4861], ["Ga", 0.5, 0.0, 0.4861], ["Ga", 0.6667, 0.3333, 0.4861], ["Ga", 0.8333, 0.6667, 0.4861], ["Ga", 0.8333, 0.1667, 0.4861], ["N", 0.1667, 0.6667, 0.4725], ["N", 0.3333, 1.0, 0.4725], ["N", 0.1667, 0.1667, 0.4725], ["N", 0.3333, 0.5, 0.4725], ["N", 0.5, 0.8333, 0.4725], ["N", 0.5, 0.3333, 0.4725], ["N", 0.6667, 0.6667, 0.4725], ["N", 0.8333, 1.0, 0.4725], ["N", 0.6667, 0.1667, 0.4725], ["N", 0.8333, 0.5, 0.4725], ["N", 0.0, 0.8333, 0.4725], ["N", 1.0, 0.3333, 0.4725], ["Ga", 0.1667, 0.6667, 0.4309], ["Ga", 0.3333, 1.0, 0.4309], ["Ga", 0.1667, 0.1667, 0.4309], ["Ga", 0.3333, 0.5, 0.4309], ["Ga", 0.5, 0.8333, 0.4309], ["Ga", 0.5, 0.3333, 0.4309], ["Ga", 0.6667, 0.6667, 0.4309], ["Ga", 0.8333, 1.0, 0.4309], ["Ga", 0.6667, 0.1667, 0.4309], ["Ga", 0.8333, 0.5, 0.4309], ["Ga", 0.0, 0.8333, 0.4309], ["Ga", 1.0, 0.3333, 0.4309], ["N", 0.0, 0.5, 0.4173], ["N", 0.1667, 0.8333, 0.4173], ["N", 0.0, 0.0, 0.4173], ["N", 0.1667, 0.3333, 0.4173], ["N", 0.3333, 0.6667, 0.4173], ["N", 0.3333, 0.1667, 0.4173], ["N", 0.5, 0.5, 0.4173], ["N", 0.6667, 0.8333, 0.4173], ["N", 0.5, 0.0, 0.4173], ["N", 0.6667, 0.3333, 0.4173], ["N", 0.8333, 0.6667, 0.4173], ["N", 0.8333, 0.1667, 0.4173], ["Ga", 0.0, 0.5, 0.3757], ["Ga", 0.1667, 0.8333, 0.3757], ["Ga", 0.0, 0.0, 0.3757], ["Ga", 0.1667, 0.3333, 0.3757], ["Ga", 0.3333, 0.6667, 0.3757], ["Ga", 0.3333, 0.1667, 0.3757], ["Ga", 0.5, 0.5, 0.3757], ["Ga", 0.6667, 0.8333, 0.3757], ["Ga", 0.5, 0.0, 0.3757], ["Ga", 0.6667, 0.3333, 0.3757], ["Ga", 0.8333, 0.6667, 0.3757], ["Ga", 0.8333, 0.1667, 0.3757], ["N", 0.1667, 0.6667, 0.3621], ["N", 0.3333, 1.0, 0.3621], ["N", 0.1667, 0.1667, 0.3621], ["N", 0.3333, 0.5, 0.3621], ["N", 0.5, 0.8333, 0.3621], ["N", 0.5, 0.3333, 0.3621], ["N", 0.6667, 0.6667, 0.3621], ["N", 0.8333, 1.0, 0.3621], ["N", 0.6667, 0.1667, 0.3621], ["N", 0.8333, 0.5, 0.3621], ["N", 0.0, 0.8333, 0.3621], ["N", 1.0, 0.3333, 0.3621], ["H", 0.3333, 1.0, 0.3404], ["H", 0.1667, 0.1667, 0.3404], ["H", 0.3333, 0.5, 0.3404], ["H", 0.5, 0.8333, 0.3404], ["H", 0.6667, 0.6667, 0.3404], ["H", 0.6667, 0.1667, 0.3404], ["H", 0.8333, 0.5, 0.3404], ["H", 0.0, 0.8333, 0.3404], ["H", 1.0, 0.3333, 0.3404], ["Ga", 0.0009, 0.5041, 0.9982], ["Ga", 0.1666, 0.8381, 0.9988], ["Ga", 0.0046, 0.0045, 0.9998], ["Ga", 0.1688, 0.3392, 0.9998], ["Ga", 0.3373, 0.671, 0.0009], ["Ga", 0.3364, 0.1696, 0.9992], ["Ga", 0.5028, 0.5004, 0.0024], ["Ga", 0.6718, 0.8393, 0.0009], ["Ga", 0.5014, 0.0035, 0.9991], ["Ga", 0.6692, 0.3358, 0.9999], ["Ga", 0.8336, 0.6709, 0.0028], ["Ga", 0.8387, 0.1745, 0.0001], ["N", 0.169, 0.6707, 0.0123], ["N", 0.3344, 0.0021, 0.0132], ["N", 0.1691, 0.1721, 0.0128], ["N", 0.3358, 0.5032, 0.0139], ["N", 0.5042, 0.8374, 0.0137], ["N", 0.5024, 0.3345, 0.0146], ["N", 0.6655, 0.6709, 0.0148], ["N", 0.8383, 0.0061, 0.0131], ["N", 0.6703, 0.1689, 0.0132], ["N", 0.836, 0.5043, 0.0135], ["N", 0.0013, 0.8384, 0.0142], ["N", 0.0035, 0.3396, 0.0136], ["Ga", 0.1665, 0.6672, 0.0544], ["Ga", 0.3335, 0.0002, 0.0546], ["Ga", 0.1674, 0.1676, 0.0547], ["Ga", 0.3333, 0.5002, 0.0554], ["Ga", 0.5006, 0.8343, 0.0551], ["Ga", 0.5001, 0.3326, 0.0555], ["Ga", 0.6661, 0.6673, 0.056], ["Ga", 0.8344, 0.0012, 0.055], ["Ga", 0.6669, 0.1666, 0.0548], ["Ga", 0.8338, 0.4999, 0.055], ["Ga", 0.001, 0.8346, 0.0554], ["Ga", 0.0006, 0.3345, 0.055], ["N", 0.0, 0.5, 0.0688], ["N", 0.1667, 0.8333, 0.0688], ["N", 0.0, 0.0, 0.0688], ["N", 0.1667, 0.3333, 0.0688], ["N", 0.3333, 0.6667, 0.0688], ["N", 0.3333, 0.1667, 0.0688], ["N", 0.5, 0.5, 0.0688], ["N", 0.6667, 0.8333, 0.0688], ["N", 0.5, 0.0, 0.0688], ["N", 0.6667, 0.3333, 0.0688], ["N", 0.8333, 0.6667, 0.0688], ["N", 0.8333, 0.1667, 0.0688], ["Ga", 0.0, 0.5, 0.1104], ["Ga", 0.1667, 0.8333, 0.1104], ["Ga", 0.0, 0.0, 0.1104], ["Ga", 0.1667, 0.3333, 0.1104], ["Ga", 0.3333, 0.6667, 0.1104], ["Ga", 0.3333, 0.1667, 0.1104], ["Ga", 0.5, 0.5, 0.1104], ["Ga", 0.6667, 0.8333, 0.1104], ["Ga", 0.5, 0.0, 0.1104], ["Ga", 0.6667, 0.3333, 0.1104], ["Ga", 0.8333, 0.6667, 0.1104], ["Ga", 0.8333, 0.1667, 0.1104], ["N", 0.1667, 0.6667, 0.1241], ["N", 0.3333, 1.0, 0.1241], ["N", 0.1667, 0.1667, 0.1241], ["N", 0.3333, 0.5, 0.1241], ["N", 0.5, 0.8333, 0.1241], ["N", 0.5, 0.3333, 0.1241], ["N", 0.6667, 0.6667, 0.1241], ["N", 0.8333, 1.0, 0.1241], ["N", 0.6667, 0.1667, 0.1241], ["N", 0.8333, 0.5, 0.1241], ["N", 0.0, 0.8333, 0.1241], ["N", 1.0, 0.3333, 0.1241], ["Ga", 0.1667, 0.6667, 0.1657], ["Ga", 0.3333, 1.0, 0.1657], ["Ga", 0.1667, 0.1667, 0.1657], ["Ga", 0.3333, 0.5, 0.1657], ["Ga", 0.5, 0.8333, 0.1657], ["Ga", 0.5, 0.3333, 0.1657], ["Ga", 0.6667, 0.6667, 0.1657], ["Ga", 0.8333, 1.0, 0.1657], ["Ga", 0.6667, 0.1667, 0.1657], ["Ga", 0.8333, 0.5, 0.1657], ["Ga", 0.0, 0.8333, 0.1657], ["Ga", 1.0, 0.3333, 0.1657], ["N", 0.0, 0.5, 0.1793], ["N", 0.1667, 0.8333, 0.1793], ["N", 0.0, 0.0, 0.1793], ["N", 0.1667, 0.3333, 0.1793], ["N", 0.3333, 0.6667, 0.1793], ["N", 0.3333, 0.1667, 0.1793], ["N", 0.5, 0.5, 0.1793], ["N", 0.6667, 0.8333, 0.1793], ["N", 0.5, 0.0, 0.1793], ["N", 0.6667, 0.3333, 0.1793], ["N", 0.8333, 0.6667, 0.1793], ["N", 0.8333, 0.1667, 0.1793], ["Ga", 0.0, 0.5, 0.2209], ["Ga", 0.1667, 0.8333, 0.2209], ["Ga", 0.0, 0.0, 0.2209], ["Ga", 0.1667, 0.3333, 0.2209], ["Ga", 0.3333, 0.6667, 0.2209], ["Ga", 0.3333, 0.1667, 0.2209], ["Ga", 0.5, 0.5, 0.2209], ["Ga", 0.6667, 0.8333, 0.2209], ["Ga", 0.5, 0.0, 0.2209], ["Ga", 0.6667, 0.3333, 0.2209], ["Ga", 0.8333, 0.6667, 0.2209], ["Ga", 0.8333, 0.1667, 0.2209], ["N", 0.1667, 0.6667, 0.2345], ["N", 0.3333, 1.0, 0.2345], ["N", 0.1667, 0.1667, 0.2345], ["N", 0.3333, 0.5, 0.2345], ["N", 0.5, 0.8333, 0.2345], ["N", 0.5, 0.3333, 0.2345], ["N", 0.6667, 0.6667, 0.2345], ["N", 0.8333, 1.0, 0.2345], ["N", 0.6667, 0.1667, 0.2345], ["N", 0.8333, 0.5, 0.2345], ["N", 0.0, 0.8333, 0.2345], ["N", 1.0, 0.3333, 0.2345], ["H", 0.3333, 1.0, 0.2562], ["H", 0.1667, 0.1667, 0.2562], ["H", 0.3333, 0.5, 0.2562], ["H", 0.5, 0.8333, 0.2562], ["H", 0.6667, 0.6667, 0.2562], ["H", 0.6667, 0.1667, 0.2562], ["H", 0.8333, 0.5, 0.2562], ["H", 0.0, 0.8333, 0.2562], ["H", 1.0, 0.3333, 0.2562], ["O", 0.3271, 0.2197, 0.868], ["O", 0.6916, 0.8651, 0.9597], ["O", 0.4607, 0.6519, 0.7497], ["O", 0.9733, 0.4777, 0.6368], ["Ta", 0.7273, 0.6926, 0.9311], ["O", 0.4032, 0.7966, 0.9049], ["Sn", 0.4918, 0.8186, 0.6572], ["Sn", 0.4901, 0.3063, 0.6637], ["O", 0.167, 0.0811, 0.9053], ["O", 0.464, 0.0186, 0.8694], ["O", 0.683, 0.0116, 0.913], ["O", 0.6616, 0.3426, 0.6369], ["O", 0.694, 0.5503, 0.791], ["O", 0.233, 0.0081, 0.7466], ["Sn", 0.7407, 0.561, 0.8348], ["O", 0.6998, 0.9465, 0.7485], ["Sn", 0.1452, 0.805, 0.8191], ["Sn", 0.5286, 0.0428, 0.8279], ["O", 0.4276, 0.1118, 0.6868], ["O", 0.8311, 0.8489, 0.7816], ["O", 0.0041, 0.0104, 0.9594], ["O", 0.7702, 0.4491, 0.7465], ["O", 0.898, 0.351, 0.7783], ["Sn", 0.216, 0.5258, 0.8353], ["Ta", 0.2052, 0.276, 0.8925], ["O", 0.4662, 0.1884, 0.8188], ["O", 0.5035, 0.9927, 0.9606], ["Sn", 0.6518, 0.1528, 0.8923], ["Sn", 0.8992, 0.5543, 0.7811], ["O", 0.3524, 0.922, 0.8058], ["O", 0.0135, 0.3999, 0.838], ["O", 0.4782, 0.9718, 0.6359], ["O", 0.1288, 0.9531, 0.7965], ["Sn", 0.8116, 0.6003, 0.7155], ["O", 0.3563, 0.1485, 0.6364], ["O", 0.5467, 0.6755, 0.921], ["Sn", 0.8331, 0.8442, 0.6592], ["O", 0.1186, 0.6578, 0.7887], ["O", 0.2054, 0.8597, 0.6994], ["Sn", 0.7114, 0.2457, 0.755], ["Ta", 0.3076, 0.0452, 0.8821], ["O", 0.665, 0.3312, 0.9616], ["O", 0.7783, 0.4104, 0.8136], ["O", 0.5253, 0.4978, 0.837], ["O", 0.3379, 0.1761, 0.9607], ["O", 0.4845, 0.6661, 0.6835], ["O", 0.6823, 0.6695, 0.7295], ["O", 0.3696, 0.357, 0.9153], ["Sn", 0.8469, 0.5068, 0.9053], ["O", 0.9116, 0.7054, 0.9149], ["O", 0.0142, 0.2057, 0.9105], ["O", 0.3646, 0.3505, 0.6855], ["O", 0.1375, 0.8559, 0.6337], ["Ta", 0.8547, 0.2809, 0.8186], ["O", 0.6639, 0.1158, 0.7929], ["Sn", 0.2177, 0.7068, 0.8915], ["O", 0.161, 0.5859, 0.7325], ["Sn", 0.062, 0.8994, 0.9322], ["Sn", 0.3729, 0.3102, 0.8288], ["O", 0.1396, 0.8321, 0.9607], ["O", 0.4815, 0.456, 0.6359], ["O", 0.6663, 0.5005, 0.9192], ["Sn", 0.8655, 0.0809, 0.7179], ["O", 0.5035, 0.4892, 0.9625], ["O", 0.7523, 0.9084, 0.6932], ["O", 0.9466, 0.5519, 0.6916], ["Sn", 0.5747, 0.7889, 0.7184], ["O", 0.7416, 0.7312, 0.8524], ["O", 0.9764, 0.9939, 0.637], ["O", 0.5771, 0.7529, 0.7992], ["O", 0.7141, 0.192, 0.8504], ["O", 0.2006, 0.8744, 0.9046], ["O", 0.3711, 0.6767, 0.9611], ["O", 0.8053, 0.6964, 0.9652], ["O", 0.3901, 0.6439, 0.6315], ["O", 0.1809, 0.3804, 0.9605], ["O", 0.0457, 0.5429, 0.9042], ["O", 0.2218, 0.3513, 0.8533], ["O", 0.3831, 0.6432, 0.859], ["Sn", 0.7367, 0.9629, 0.7921], ["O", 0.6232, 0.9277, 0.8348], ["Sn", 0.5673, 0.7218, 0.8419], ["O", 0.3935, 0.8605, 0.752], ["O", 0.7703, 0.4691, 0.8675], ["Sn", 0.2868, 0.6645, 0.7647], ["Sn", 0.0183, 0.3721, 0.9345], ["O", 0.6686, 0.8383, 0.637], ["Sn", 0.6394, 0.6654, 0.7701], ["O", 0.5047, 0.9077, 0.6989], ["Sn", 0.2992, 0.9575, 0.658], ["Sn", 0.8281, 0.513, 0.6551], ["Sn", 0.0058, 0.3117, 0.6572], ["Sn", 0.342, 0.4833, 0.6609], ["O", 0.8179, 0.3128, 0.9114], ["O", 0.2856, 0.7595, 0.662], ["O", 0.8387, 0.1823, 0.6362], ["O", 0.779, 0.1997, 0.7215], ["Sn", 0.8591, 0.0383, 0.936], ["O", 0.1734, 0.3428, 0.6343], ["O", 0.2147, 0.4542, 0.9074], ["O", 0.6778, 0.4565, 0.6857], ["O", 0.8546, 0.88, 0.9151], ["O", 0.8809, 0.1935, 0.9604], ["O", 0.5013, 0.1535, 0.7518], ["O", 0.8926, 0.757, 0.6878], ["Sn", 0.364, 0.5149, 0.9392], ["Sn", 0.5186, 0.8522, 0.9389], ["O", 0.8172, 0.6662, 0.6346], ["O", 0.0026, 0.0647, 0.7417], ["Sn", 0.3816, 0.9833, 0.7222], ["O", 0.9956, 0.1922, 0.6884], ["O", 0.2921, 0.5486, 0.7974], ["Sn", 0.1577, 0.6507, 0.6939], ["O", 0.2065, 0.9492, 0.8513], ["O", 0.9466, 0.7124, 0.75], ["O", 0.2974, 0.2501, 0.7911], ["O", 0.4951, 0.1819, 0.9075], ["O", 0.9366, 0.6832, 0.8176], ["Sn", 0.3385, 0.0935, 0.7826], ["O", 0.8913, 0.1321, 0.8105], ["Sn", 0.5061, 0.3131, 0.9404], ["O", 0.1669, 0.4826, 0.6777], ["O", 0.1739, 0.6829, 0.8499], ["O", 0.9873, 0.4949, 0.9594], ["Sn", 0.0207, 0.9174, 0.7597]]}, "definitions": "The barrier for holes is the channel's valence edge less the insulator's, and that for electrons is the insulator's conduction edge less the channel's. By our own rule, the glass's valence edge passes over one filled level for every 20 anions, which in oxides usually puts it 0.2 to 0.7 eV under the highest, and with nitrogen can put it further. Its conduction edge passes over up to as many empty levels that are spread over fewer than ten atoms.", "run_times": ["r²SCAN and HSE06 on the channel's crystal (4 atoms): 11 s on 16 vCPUs (Intel Xeon).", "melt, quench and vibrations of the glass with PET-MAD, 6 runs (110 atoms): 2,074 to 2,955 s each on 4 vCPUs (AMD EPYC).", "r²SCAN relaxation of the glass in the DFT code, 6 runs (110 atoms): 148 to 590 s each on 16 vCPUs (AMD EPYC, Intel Xeon).", "levels of the glass in the DFT code, once with HSE06 and twice with dielectric-dependent PBE0, 6 runs (110 atoms): 333 to 994 s each on 16 vCPUs (AMD EPYC, Intel Xeon).", "melt and quench of the insulator on the channel with PET-MAD, 10 runs (293 atoms): 1,100 to 2,008 s each on 16 vCPUs (AMD EPYC).", "r²SCAN relaxation of the stack in the DFT code, 10 runs (383 atoms): 364 to 885 s each on 16 vCPUs (AMD EPYC, Intel Xeon)."]}